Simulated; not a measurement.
{"series": "On fluorinated α-Al₂O₃(0001), with 10.2 F per nm², AlL₃ hands one L to one Al atom, and leaves with one of the surface's halogen atoms", "what_changes": "the ligand L", "about": "These values are gathered from the members' own records, and the series may have further members that aren't given here. A pair of members is compared in the methods that have both. The methods disagree on it if two put it in opposite orders, each by more than any stated margin, and it's otherwise too close to tell if one is within that margin. Signs are counted likewise. A percentage is null where the mean size is within the margin. Agreement between methods doesn't show that they're right.", "quantities": [{"quantity": "the largest rise on the whole way from the reactants to the products, any desorption included, in eV", "methods_and_checks": ["A model of a step in thermal atomic layer etching. Materials and reagents are varied systematically, so this pair needn't be a known or workable etch. A star marks what is bound to the surface. Each gas is the one written molecule, though some would condense or form dimers, as those of Al and Ga do strongly. Plane-wave PAW DFT on slabs in the DFT code, with no zero-point terms. A learned potential proposed the structures, r²SCAN+rVV10 converged them, and any other method is a single point on those. This sort missed our check against the temperatures at which chlorosilanes begin to exchange Cl for F on fluoride powders, which tests only an order. Over 14 cases, the path's highest point over the free reagent in r²SCAN+rVV10 put 16 of 22 like pairs (73%) in the measured order, where the mark was 75% and chance gives 50%. No other reagent or sort of surface was tested. Si(CH₃)₄, which doesn't react, lay above SiCl₄ on 5 of the 5 fluorides that have both values, where the mark was 5 of 6. No single step's measured barrier was found. RPBE has no dispersion term, so can put a state that dispersion binds, as it does a large adsorbed molecule, far too high. The methods' agreement is therefore also counted without it. A search with twice the effort and another seed led DFT to a highest saddle or a product over 0.1 eV lower in 8 of 28 repeated cases (by up to 1.19 eV), and to another sort of outcome in 3. On bare oxides alone, it found a lower one in 4 of 7. "], "members": [{"member": "CH₃", "note": "F* + Al(CH₃)₃ → CH₃* + AlF(CH₃)₂. Al goes to a terminal F of the same Al atom. The Al–F bond is already made at the path's start, and its forming may have a barrier. In r²SCAN+rVV10 this path's own products lie 0.9 eV above the saddle. It's on the prepared surface, which can rebuild to a lower form. In r²SCAN+rVV10 it is the leaving molecule's desorption (with any later settling of the surface), after the exchange, from the most strongly bound state that a separate search found, into which no path was calculated. Along the path alone it's 1.21 eV. Its own record lists a doubt.", "r²SCAN+rVV10": 2.0, "HSE06-D3(BJ)": 1.95, "rev-vdW-DF2": 1.72, "RPBE": 1.03, "ωB97M-V": 1.94}, {"member": "Cl", "note": "F* + AlCl₃ → Cl* + AlFCl₂. Al goes to a terminal F of the same Al atom. The Al–F bond is already made at the path's start, and its forming may have a barrier. In r²SCAN+rVV10 this path's own products lie 1.3 eV above the saddle. It's on the prepared surface, which can rebuild to a lower form. Its own record lists a doubt.", "r²SCAN+rVV10": 1.87, "HSE06-D3(BJ)": 1.81, "rev-vdW-DF2": 1.51, "RPBE": 0.65, "ωB97M-V": 1.82}, {"member": "C₂H₅", "note": "F* + Al(C₂H₅)₃ → C₂H₅* + AlF(C₂H₅)₂. Al goes to a terminal F of the same Al atom. The Al–F bond is already made at the path's start, and its forming may have a barrier. In r²SCAN+rVV10 this path's own products lie 0.9 eV above the saddle. It's on the prepared surface, which can rebuild to a lower form. In r²SCAN+rVV10 it is the leaving molecule's desorption (with any later settling of the surface), after the exchange, from the most strongly bound state that a separate search found, into which no path was calculated. Along the path alone it's 1.27 eV. Its own record lists a doubt.", "r²SCAN+rVV10": 2.13, "HSE06-D3(BJ)": 2.05, "rev-vdW-DF2": 1.78, "RPBE": 0.76, "ωB97M-V": 2.08}], "agreement": {"margin": 0.03, "all methods but RPBE": {"on_each_member's_sign": {"agree": 3, "disagree": 0}, "on_each_pair's_order": {"agree": 3, "disagree": 0}}, "all methods": {"on_each_member's_sign": {"agree": 3, "disagree": 0}, "on_each_pair's_order": {"agree": 2, "disagree": 1}}, "HSE06-D3(BJ) against r²SCAN+rVV10": {"on_each_member's_sign": {"agree": 3, "disagree": 0}, "on_each_pair's_order": {"agree": 3, "disagree": 0}, "mean_difference": -0.0633, "mean_absolute_difference_as_percent_of_the_mean_size": 3.2, "mean_absolute_difference_in_changes_between_members_as_percent_of_their_mean_size": 11.5}, "rev-vdW-DF2 against r²SCAN+rVV10": {"on_each_member's_sign": {"agree": 3, "disagree": 0}, "on_each_pair's_order": {"agree": 3, "disagree": 0}, "mean_difference": -0.33, "mean_absolute_difference_as_percent_of_the_mean_size": 16.5, "mean_absolute_difference_in_changes_between_members_as_percent_of_their_mean_size": 30.8}, "ωB97M-V against r²SCAN+rVV10": {"on_each_member's_sign": {"agree": 3, "disagree": 0}, "on_each_pair's_order": {"agree": 3, "disagree": 0}, "mean_difference": -0.0533, "mean_absolute_difference_as_percent_of_the_mean_size": 2.7, "mean_absolute_difference_in_changes_between_members_as_percent_of_their_mean_size": 3.8}, "RPBE against r²SCAN+rVV10": {"on_each_member's_sign": {"agree": 3, "disagree": 0}, "on_each_pair's_order": {"agree": 2, "disagree": 1}, "mean_difference": -1.19, "mean_absolute_difference_as_percent_of_the_mean_size": 59.3, "mean_absolute_difference_in_changes_between_members_as_percent_of_their_mean_size": 153.8}}}, {"quantity": "the reaction energy, in eV", "methods_and_checks": ["A model of a step in thermal atomic layer etching. Materials and reagents are varied systematically, so this pair needn't be a known or workable etch. A star marks what is bound to the surface. Each gas is the one written molecule, though some would condense or form dimers, as those of Al and Ga do strongly. Plane-wave PAW DFT on slabs in the DFT code, with no zero-point terms. A learned potential proposed the structures, r²SCAN+rVV10 converged them, and any other method is a single point on those. This sort missed our check against the temperatures at which chlorosilanes begin to exchange Cl for F on fluoride powders, which tests only an order. Over 14 cases, the path's highest point over the free reagent in r²SCAN+rVV10 put 16 of 22 like pairs (73%) in the measured order, where the mark was 75% and chance gives 50%. No other reagent or sort of surface was tested. Si(CH₃)₄, which doesn't react, lay above SiCl₄ on 5 of the 5 fluorides that have both values, where the mark was 5 of 6. No single step's measured barrier was found. RPBE has no dispersion term, so can put a state that dispersion binds, as it does a large adsorbed molecule, far too high. The methods' agreement is therefore also counted without it. A search with twice the effort and another seed led DFT to a highest saddle or a product over 0.1 eV lower in 8 of 28 repeated cases (by up to 1.19 eV), and to another sort of outcome in 3. On bare oxides alone, it found a lower one in 4 of 7. "], "members": [{"member": "CH₃", "note": "F* + Al(CH₃)₃ → CH₃* + AlF(CH₃)₂. It's on the prepared surface, which can rebuild to a lower form. Its own record lists a doubt.", "r²SCAN+rVV10": -0.43, "HSE06-D3(BJ)": -0.47, "rev-vdW-DF2": -0.48, "RPBE": -0.39, "ωB97M-V": -0.48}, {"member": "Cl", "note": "F* + AlCl₃ → Cl* + AlFCl₂. It's on the prepared surface, which can rebuild to a lower form. Its own record lists a doubt.", "r²SCAN+rVV10": -0.03, "HSE06-D3(BJ)": -0.07, "rev-vdW-DF2": -0.04, "RPBE": 0.05, "ωB97M-V": -0.05}, {"member": "C₂H₅", "note": "F* + Al(C₂H₅)₃ → C₂H₅* + AlF(C₂H₅)₂. It's on the prepared surface, which can rebuild to a lower form. Its own record lists a doubt.", "r²SCAN+rVV10": -0.5, "HSE06-D3(BJ)": -0.56, "rev-vdW-DF2": -0.54, "RPBE": -0.34, "ωB97M-V": -0.55}], "agreement": {"margin": 0.03, "all methods but RPBE": {"on_each_member's_sign": {"agree": 2, "disagree": 0, "too_close_to_tell": 1}, "on_each_pair's_order": {"agree": 3, "disagree": 0}}, "all methods": {"on_each_member's_sign": {"agree": 2, "disagree": 1}, "on_each_pair's_order": {"agree": 2, "disagree": 1}}, "HSE06-D3(BJ) against r²SCAN+rVV10": {"on_each_member's_sign": {"agree": 2, "disagree": 0, "too_close_to_tell": 1}, "on_each_pair's_order": {"agree": 3, "disagree": 0}, "mean_difference": -0.0467, "mean_absolute_difference_as_percent_of_the_mean_size": 14.6, "mean_absolute_difference_in_changes_between_members_as_percent_of_their_mean_size": 4.3}, "rev-vdW-DF2 against r²SCAN+rVV10": {"on_each_member's_sign": {"agree": 2, "disagree": 0, "too_close_to_tell": 1}, "on_each_pair's_order": {"agree": 3, "disagree": 0}, "mean_difference": -0.0333, "mean_absolute_difference_as_percent_of_the_mean_size": 10.4, "mean_absolute_difference_in_changes_between_members_as_percent_of_their_mean_size": 8.5}, "ωB97M-V against r²SCAN+rVV10": {"on_each_member's_sign": {"agree": 2, "disagree": 0, "too_close_to_tell": 1}, "on_each_pair's_order": {"agree": 3, "disagree": 0}, "mean_difference": -0.04, "mean_absolute_difference_as_percent_of_the_mean_size": 12.5, "mean_absolute_difference_in_changes_between_members_as_percent_of_their_mean_size": 6.4}, "RPBE against r²SCAN+rVV10": {"on_each_member's_sign": {"agree": 2, "disagree": 0, "too_close_to_tell": 1}, "on_each_pair's_order": {"agree": 2, "disagree": 1}, "mean_difference": 0.0933, "mean_absolute_difference_as_percent_of_the_mean_size": 29.2, "mean_absolute_difference_in_changes_between_members_as_percent_of_their_mean_size": 25.5}}}]}